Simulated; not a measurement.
{"formula": "Mn5Ru6Ga", "space_group": "Cmmm", "property": "magnetic ground state among collinear orders", "method": {"name": "r²SCAN", "program": "dft", "known_error": "On metals of V to Ni other than oxides and halides in our tests, it told rightly whether a magnet has a net moment or is an antiferromagnet in 82 of 96, made strong magnets' net moments 14% too large on average, and gave moments to 13 of 22 that have no magnetic order. Its competing phases and elements may have used any of our builds. Put on one zero, their energies agreed within 0.13 meV per atom in nine of ten, but about one magnetic run in fifty ended in another state."}, "notes": ["The moments are spins alone, and a site's is that within a sphere whose radius is about 0.4 of its atom's shortest bond.", "A label such as Mn1 counts that element's sites, in the structure's order.", "The polarisation is averaged over about 0.1 eV.", "Moments that are too large can reverse the polarisation's sign, as they do in iron.", "In our tests r²SCAN made most magnetic metals' net moments too large, a few by over half. A weak moment can be several times too large, and even a large one may not be real.", "r²SCAN's large moments on Mn made several metals' volumes over 5% too large in our tests."], "caution": "Some of these results are doubtful; see the notes after them.", "structure": {"cell": {"a": 4.228, "b": 12.676, "c": 5.998}, "sites": [["Mn", "2a", 0, 0, 0], ["Mn", "4i", 0, 0.3323, 0], ["Mn", "4j", 0, 0.3336, 0.5], ["Ru", "4l", 0, 0.5, 0.2465], ["Ru", "8n", 0, 0.167, 0.2487], ["Ga", "2d", 0, 0, 0.5]], "relaxed_in": "r²SCAN", "starting_structure": "a calculated one from the Alexandria database"}, "values": {"magnetic_order": "ferromagnetic", "kind_of_order_is_decided_in_this_method": true, "net_moment_μB_per_formula_unit": 14.88, "magnetisation_T": 1.08, "site_moments_μB": {"Mn1": 3.23, "Mn2": 3.35, "Mn3": 3.46, "Ru1": -0.38, "Ru2": -0.29}, "spin_polarisation_at_fermi_level_percent": 40, "list_of_orders": [{"order": "parallel spins", "energy_meV_per_magnetic_atom": 0}, {"order": "spins opposed in all of the Mn2–Mn2 pairs at 2.97 Å and all of the Mn1–Mn2 pairs at 3.00 Å", "energy_meV_per_magnetic_atom": 19.6}, {"order": "spins opposed in half of the Mn2–Mn2 pairs at 2.97 Å and half of the Mn1–Mn2 pairs at 3.00 Å", "energy_meV_per_magnetic_atom": 31}]}, "ground_state": {"method": "r²SCAN", "program": "dft", "energy_above_hull_meV_per_atom": 12}, "notes_on_the_results": {"notes": ["By their coarse meshes of k-points, the list's energies can be several meV off.", "The opposed moments on Ru are too small to count in the order's name, and over 0.5 μB they would make it ferrimagnetic.", "This is the lowest state found from 28 collinear starts. The list's distances and energies, per Mn, are from rougher runs with fewer k-points, on the structure relaxed from parallel spins. With the two compared states relaxed and with the full k-points, the best other state lies 13.7 meV per Mn higher. The list leaves out further states, from +38 up.", "The best other state, which lay at +19.6 meV per Mn in the rougher runs, has relaxed into a structure that differs from the ground state's by a strain of up to 1.6%. A start with parallel spins that is relaxed from there reaches no clearly lower form."]}}